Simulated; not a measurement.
{"formula": "In2Se", "space_group": "Pnnm", "property": "lattice thermal conductivity", "of": {"temperature_K": 300}, "method": {"name": "harmonic phonons by finite displacements in r²SCAN+rVV10", "program": "Our DFT code for the forces and phonopy 4.13 for the interpolation, with our own scripts for the force constants and sums", "known_error": "In our tests of r²SCAN, 11 of 136 crystals with a measured structure had an imaginary mode, and in 7 crystals whose lowest mode was at 20i to 73i cm⁻¹, VASP's lay within 9 cm⁻¹ of it."}, "notes": ["The electrons are smeared by 0.15 eV, which weakens any anomaly that comes from the Fermi surface.", "In a metal an imaginary mode can depend on the functional: in our test on a compound without moments, one of about 70i cm⁻¹ in r²SCAN was a real 75 in PBEsol.", "The k-points can move a metal's low modes far: in our tests a denser mesh raised one by half in one metal, and made a large imaginary one real in another.", "Wavevectors q are in the reciprocal axes of the conventional cell."], "caution": "Some of these results are doubtful; see the notes after them.", "values": {"conductivity_W_per_m_K": null}, "structure": {"cell": {"a": 11.355, "b": 15.185, "c": 3.867}, "sites": [["In", "4g", 0.0886, 0.1136, 0], ["In", "4g", 0.1845, 0.4791, 0], ["In", "4g", 0.2573, 0.7481, 0], ["In", "4g", 0.3943, 0.1291, 0], ["Se", "4g", 0.0687, 0.3192, 0], ["Se", "4g", 0.1576, 0.9176, 0]], "relaxed_in": "r²SCAN+rVV10", "starting_structure": "a calculated one from the Materials Project"}, "ground_state": {"method": "r²SCAN+rVV10", "program": "our DFT code", "energy_above_hull_meV_per_atom": 124, "magnetic_order": "none"}, "notes_on_the_results": {"notes": ["No conductivity was calculated, since the Boltzmann equation needs every phonon to be real.", "The imaginary modes weren't calculated again with more k-points, although too few can make one where the bands are steep.", "There are imaginary modes at 4 of the 8 wavevectors that were calculated. The lowest calculated mode is 29i cm⁻¹ at q = (1/2, 1/2, 1/2). It has 94% of its kinetic energy on In. In moves furthest. So the crystal, as calculated, would distort at 0 K, unless zero-point motion prevents it. Heat can make such a structure stable, which harmonic phonons can't show.", "The remaining notes are on the crystal's structure and ground state.", "Another structure of this formula, one from Alexandria in space group P-3m1, lies 75 meV per atom below the crystal."]}, "run_times": {"this_property": ["Our DFT code, r²SCAN+rVV10 single point, 101 runs: from 22 s (24 atoms, 64 k-points) to 5.1 min (48 atoms, 32 k-points) on 16 vCPUs, summing to 2.5 h.", "phonopy, phonon spectrum and thermal properties from given force constants (24 atoms): 2 s on 4 vCPUs (AMD EPYC).", "phonopy, phonon density of states from given force constants (24 atoms): 2 s on 4 vCPUs (AMD EPYC).", "Together these used 41 vCPU-hours."]}}